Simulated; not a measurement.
{"formula": "Ge3Si13", "space_group": "P1", "property": "point defect", "of": {"defect": "P on Ge's site", "site": ["Ge", "1a", 0, 0, 0]}, "method": {"name": "r²SCAN supercell at one k-point, searched from several starting structures in PBEsol, corrected for its size, and set against HSE06's band edges", "program": "VASP 6.6.1, with our DFT code for the band edges and the permittivity, and pydefect 0.10.1 for the correction"}, "notes": ["Only the nearest neighbours are listed, so longer bonds may be left out."], "caution": "Some of these results are doubtful; see the notes after them.", "structure": {"cell": {"a": 6.714, "b": 10.254, "c": 10.255, "alpha": 81.78, "beta": 70.9, "gamma": 83.74}, "sites": [["Ge", "1a", 0, 0, 0], ["Ge", "1a", 0.0008, 0.3736, 0.8759], ["Ge", "1a", 0.3724, 0.6059, 0.046], ["Ge", "1a", 0.5001, 0.8155, 0.062], ["Ge", "1a", 0.8728, 0.6735, 0.3581], ["Ge", "1a", 0.8739, 0.5506, 0.7305], ["Si", "1a", 0.0004, 0.2499, 0.2506], ["Si", "1a", -0.0003, 0.8787, 0.3754], ["Si", "1a", 0.0002, 0.755, 0.7478], ["Si", "1a", 0.0025, 0.498, 0.4966], ["Si", "1a", 0.3723, 0.8614, 0.2995], ["Si", "1a", 0.3725, 0.7369, 0.6708], ["Si", "1a", 0.3736, 0.1109, 0.5464], ["Si", "1a", 0.3746, 0.2329, 0.1717], ["Si", "1a", 0.3747, 0.4839, 0.4215], ["Si", "1a", 0.378, 0.9884, 0.9176], ["Si", "1a", 0.3794, 0.3597, 0.7941], ["Si", "1a", 0.4931, 0.6882, 0.4384], ["Si", "1a", 0.4962, 0.5636, 0.8082], ["Si", "1a", 0.499, 0.0631, 0.3134], ["Si", "1a", 0.5004, 0.1896, 0.9363], ["Si", "1a", 0.5008, 0.3127, 0.5613], ["Si", "1a", 0.5001, 0.4338, 0.1894], ["Si", "1a", 0.5002, 0.9393, 0.6854], ["Si", "1a", 0.8718, 0.1713, 0.857], ["Si", "1a", 0.8725, 0.0487, 0.2369], ["Si", "1a", 0.8722, 0.4203, 0.1126], ["Si", "1a", 0.8748, 0.2968, 0.4835], ["Si", "1a", 0.8739, 0.9249, 0.6084], ["Si", "1a", 0.8776, 0.7947, 0.982], ["Si", "1a", 0.9948, 0.6234, 0.1228], ["Si", "1a", 0.9994, 0.1264, 0.6239]], "relaxed_in": "r²SCAN", "starting_structure": "a calculated one from the Open Quantum Materials Database"}, "values": {"host_band_gap_eV": 1.1, "stable_charges": [1, 0], "further_charges_may_be_stable": true, "transition_levels": [{"charges": "+1/0", "above_valence_band_eV": 1.08, "below_conduction_band_eV": 0.03, "kind": "shallow donor"}], "formation_energy_with_fermi_level_at_valence_band_top_eV": {"+1": -0.25, "0": 0.83}, "formation_energy_with_fermi_level_in_mid_gap_eV": 0.31, "growth_for_these_energies": {"favours_the_defect": "most", "chemical_potentials_from_elements_at_0_K_eV": {"P": -0.36, "Ge": 0.0}, "in_equilibrium_with": ["elemental Ge", "elemental Si", "solid SiP from the Materials Project"]}}, "ground_state": {"method": "r²SCAN", "program": "our DFT code", "energy_above_hull_meV_per_atom": 5, "magnetic_order": "none"}, "notes_on_the_results": {"notes": ["Charges from +1 to −1 were calculated, in a supercell of 64 atoms whose images lie 10.3 Å apart. There, at one mean-value k-point, away from Γ, VASP relaxed twelve defect structures with PBEsol, and then, with r²SCAN, the best at each charge that the defect held. A relaxation stops, often at its first step in the second functional, once it is predicted to gain under 4 meV more in the first or 8 meV in the second, and that gain is counted. One that runs out of steps may have up to 50 meV left. The size correction (after Kumagai and Oba) uses a static permittivity of 12.2. Of three sites it is on the one that is lowest at a charge of +1, by 0.02 and 0.05 eV in PBEsol. Its other charges were started only there, and on another site its levels may differ. Of the six sites that Ge has, only three were calculated.", "Aligned by the mean electrostatic potential, HSE06's valence-band top lies 0.24 eV below r²SCAN's, and its conduction-band bottom 0.10 eV above r²SCAN's, whose gap is 0.76 eV with the supercell's settings. Unless it is said below, a deep level stays put while those edges move, so its depth changes by that edge's shift.", "The level (+1/0) is shallow: no deeper state of its electron was found by a search that began in PBEsol, and a hydrogen-like model with a calculated band mass of 0.28 free-electron masses binds it by roughly 0.026 eV.", "At a charge of +1, it has 4 Si at 2.35 Å, where Ge had 4 Si at 2.40 Å.", "These energies put the crystal 5 meV per atom above its competing phases of other formulas, which is within the functional's error, so it is taken as level with them, which narrows the chemical potentials' range or fixes them.", "At a charge of −1 the extra electrons spread widely from each of the search's usual starting structures that settled in PBEsol, whose conduction band lies too low. So four distorted starting structures were relaxed again at a k-point where that band lies 0.25 eV higher. None gave a settled structure with those electrons localised in the gap. A DX centre isn't ruled out.", "With the Fermi level less than 0.25 eV above the valence-band top its energy is below zero, so it would form until it had pushed the Fermi level back.", "The remaining notes are on the crystal's structure and ground state.", "At its size, the gap in r²SCAN is typically 20 to 40% too narrow, by our tests, and can be under half the real one."], "on_the_method": {"known_error": "Twenty donors' levels were 0.15 eV from measured ones on average, but the seven deeper than 0.1 eV were 0.4 off and the worst 1.4; formation energies were 0.5 eV off for Schottky and Frenkel pairs, nearly all in halides, and a like calculation of neutral oxygen vacancies was 0.8 eV off."}}, "run_times": {"this_property": ["Our DFT code, r²SCAN single point (32 atoms, 18 k-points): 2.0 min on 4 vCPUs (AMD EPYC 7R43).", "Our DFT code, HSE06 single point with band energies (32 atoms, 18 k-points, bands at 7 k-points): 9.7 min on 32 vCPUs (AMD EPYC).", "Our DFT code, r²SCAN single point with band energies (32 atoms, 40 k-points, bands at 4 k-points): 44 s on 4 vCPUs (AMD EPYC 9R45).", "Our DFT code, r²SCAN DFPT Γ-point phonons, permittivity and Born charges with their ground state (32 atoms, 40 k-points, 105-point k-mesh for the density and further k-points of its own for the field's response): 8.2 min on 16 vCPUs (AMD EPYC).", "pydefect, finite-size charge corrections, 11 runs: 2 to 3 s each on 4 vCPUs, summing to 23 s.", "Its runs, timed or not, include those on the perfect crystal, and any on an element, but not those behind its hull of competing phases."]}}